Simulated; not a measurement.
{"formula": "HfAgAu", "space_group": "P4/mmm", "property": "Mössbauer parameters", "of": {"nucleus": "197Au"}, "method": {"name": "r²SCAN", "program": "dft", "known_error": "Those of linear gold(I) were 11 to 38% too small, and those of square-planar gold(III) up to 1.9 mm/s off, most of all where the measured one is near zero. These runs use the DFT code's usual PAW data, as the ground state did."}, "notes": ["The hyperfine field rests on the calculated magnetic order, leaves out its orbital and dipolar parts, which can be as large, and isn't given as a value. It has hardly been tested at this nucleus, and may be several times off.", "Spin–orbit coupling is left out, which can move the gradients at and beside Hf and Au. In our tests it moved some heavy elements' by next to nothing, and Bi's in Bi₂Se₃ by over half.", "The gradients are those of the magnetic state, whose order, uneven filling of the orbitals or slight distortion can give a site a gradient or an asymmetry that the structure's symmetry forbids.", "The line was fitted to shifts from −1.47 to +2.45 mm/s, so one outside that range may be further off."], "caution": "The crystal's structure or ground state is in some doubt; see the notes after the results.", "values": {"sites": {"Au": {"isomer_shift_mm_per_s": null, "quadrupole_splitting_mm_per_s": -0.3, "Vzz_1e21_V_per_m2": -2.82, "asymmetry": 0, "Vzz_axis": "along c (along its bonds to Au and Hf)", "contact_hyperfine_field_T": null}}}, "structure": {"cell": {"a": 3.535, "c": 8.809}, "sites": [["Hf", "1a", 0, 0, 0], ["Hf", "1d", 0.5, 0.5, 0.5], ["Ag", "2g", 0, 0, 0.331], ["Au", "2h", 0.5, 0.5, 0.1695]], "relaxed_in": "r²SCAN", "starting_structure": "a calculated one from the Open Quantum Materials Database"}, "ground_state": {"method": "r²SCAN", "program": "dft", "energy_above_hull_meV_per_atom": 82, "magnetic_order": "ferrimagnetic", "kind_of_order_is_decided_in_this_method": false}, "notes_on_the_results": {"notes": ["The parameters are for atoms at rest. Velocities are for the γ ray of 77.3 keV. The splitting has the sign of eQVzz, for the ground level's tabulated quadrupole moment Q of +547 mb (Stone, IAEA, INDC(NDS)-0833, 2021).", "At Au the isomer shift comes out as +4.44 mm/s.", "At Au the calculation gives a contact hyperfine field of −14.9 to −6.1 T, counted as positive along the crystal's net spin moment.", "The isomer shift is against a source in Pt, from the density at the nucleus by a straight line that is fitted to the measured shifts of 12 sites. It misses those by nearly a fifth of their range, so the shift isn't given as a value.", "The remaining notes are on the crystal's structure and ground state.", "The magnetic order is undecided, since the lowest states are too close to rank with confidence. DFT often gives a metal weak moments that the real one lacks, so this one's may not be real."]}, "run_times": {"this_property": ["r²SCAN single point with electric field gradients (12 atoms, 900 k-points, spin-polarised): 3.0 min on 16 vCPUs (Intel Xeon).", "r²SCAN single point with electric field gradients on a coarser k-mesh as a check (12 atoms, 392 k-points, spin-polarised): 5.6 min on 4 vCPUs (Intel Xeon).", "Together these used 71 vCPU-minutes."]}}